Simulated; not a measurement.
{"formula": "CaSeO3", "space_group": "P2_1/m", "property": "electric field gradients and quadrupole couplings", "method": {"name": "r²SCAN", "program": "dft", "known_error": "In our tests on 74 crystals, 83 quadrupole couplings of various elements lay typically 10% from the measured ones, and within 25% four times in five, though small ones can be far off."}, "notes": ["The gradients are for atoms at rest. Vzz is the tensor's principal value of largest size. A coupling is the size of eQVzz/h, for the isotope's tabulated quadrupole moment Q (Stone, IAEA, INDC(NDS)-0833, 2021). A site's number counts its element's sites in the structure's order.", "The remaining notes are on the crystal's structure and ground state.", "The gap in r²SCAN is typically 20 to 30% too narrow, by our tests."], "caution": "The crystal's structure or ground state is in some doubt; see the notes after the results.", "values": {"sites": {"Ca": {"Vzz_1e21_V_per_m2": -1.74, "asymmetry": 0.73, "isotope": "43Ca", "quadrupole_coupling_size_MHz": 1.71, "highest_NQR_line_MHz": 0.346}, "Se": {"Vzz_1e21_V_per_m2": -35.3, "asymmetry": 0.06}, "O1": {"Vzz_1e21_V_per_m2": 12.7, "asymmetry": 0.11, "Vzz_axis": "towards a neighbouring Se", "isotope": "17O", "quadrupole_coupling_size_MHz": 7.87, "highest_NQR_line_MHz": 2.35}, "O2": {"Vzz_1e21_V_per_m2": 13.4, "asymmetry": 0.05, "Vzz_axis": "towards a neighbouring Se", "isotope": "17O", "quadrupole_coupling_size_MHz": 8.27, "highest_NQR_line_MHz": 2.48}}}, "structure": {"cell": {"a": 4.283, "b": 5.368, "c": 6.437, "beta": 111.17}, "sites": [["Ca", "2e", 0.1584, 0.25, 0.3118], ["Se", "2e", 0.4135, 0.25, 0.8482], ["O", "2e", 0.0588, 0.25, 0.9069], ["O", "4f", 0.3422, 0.0066, 0.6656]], "relaxed_in": "r²SCAN", "starting_structure": "a calculated one from the Alexandria database"}, "ground_state": {"method": "r²SCAN", "program": "dft", "energy_above_hull_meV_per_atom": 47, "magnetic_order": "none"}, "notes_on_the_results": {"notes": ["By Löwdin's projections, O1's p orbital along the axis of Vzz holds 1.42 electrons, and the two across it 1.79 each on average; O2's p orbital along the axis of Vzz holds 1.41 electrons, and the two across it 1.79 each on average. These counts move charge from anions to cations, so they compare only between sites with like neighbours, and to about 0.03 electron. In our tests such counts followed large changes of a gradient, but not always those of about 10%.", "The remaining notes are on the crystal's structure and ground state.", "The crystal lies 47 meV per atom above another structure of this formula, one from the Materials Project in space group P2_1/c."]}, "run_times": {"this_property": ["r²SCAN single point with electric field gradients (10 atoms, 270 k-points): 11 s on 4 vCPUs (AMD EPYC).", "r²SCAN single point (10 atoms, 270 k-points): 21 s on 4 vCPUs (Intel Xeon).", "Together these used 2.1 vCPU-minutes."]}}